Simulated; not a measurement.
{"material": "amorphous C₅₇Si₂₈O₁₀H₅ at 2.458 g/cm³", "family": "covalent amorphous films", "design": {"base": "C", "second": "O", "second_percent": 10, "third": "Si", "third_percent": 28, "fourth": "H", "fourth_percent": 5, "packing": 90}, "nominal_atomic_percent": {"C": 57.0, "H": 5.0, "O": 10.0, "Si": 28.0}, "method": "One cell of this glass, which learned potentials quenched from the melt and DFT then relaxed. One cell's values scatter about the glass's. Springs hindered gas molecules from forming while it was hot, and O from bonding to C or H. The density is an input. So fast a quench leaves far more dangling bonds than a real film has, and the composition may really crystallise or unmix. VASP then calculated the cells in r²SCAN+rVV10 at one k-point, without spin. A cell counts as relaxed if no force is over 0.15 eV/Å. A learned potential proposes how the ions follow a strain or a field, and directions in which it slides are pinned. That can leave one cell's modulus a fifth too high. The moduli are Voigt's averages, an upper bound. Neighbours are counted within 0.4 Å of the sum of their covalent radii but not across four-membered rings, and their means are over the atoms other than hydrogen. The mean bond length averages each kind of bond's median, and leaves out bonds to hydrogen. The formation energy is from the elements' crystals and molecules, whose runs had their own cutoff and k-meshes, with no correction. The electrons' responses are plain r²SCAN's. The spectrum is of independent electrons on a finer mesh, with the empty bands raised by HSE06's shift. The index is at 633 nm, from ε∞ in a finite field, with that spectrum's dispersion. A defect's absorption can pull a cell's index below √ε∞.", "check_against_measurements": {"summary": "Against measurements on deposited films, at their measured densities, this method's mean error, and its root-mean-square error in a change, were: Young's modulus 15% high and 31% (9 cases, and 4 with no value); index 31% high and 76% (10 cases, and 7 with no value); dielectric constant κ 4% low and 23% (13 cases, and 1 with no value). Over amorphous materials of all sorts, they were 1% high and 2% for 50 bond lengths, and 1% high and 13% for 53 coordination numbers. The index did no better than predicting no change. No formation energy or thermal conductivity was compared.", "properties": {"Young's modulus": {"bar": "missed, with an error in a change of 31%, against a bar of 22% and 143% for predicting no change", "least_change_taken_as_resolved": "37%"}, "dielectric constant κ": {"bar": "missed, with an error in a change of 23%, against a bar of 15% and 40% for predicting no change", "least_change_taken_as_resolved": "27%"}, "mean bond length": {"bar": "missed, with an error in a change of 2.7% among films, against a bar of 2% and 22% for predicting no change", "least_change_taken_as_resolved": "4%"}, "mean coordination number": {"bar": "missed, with an error in a change of 13% (15% among films), against a bar of 10% and 69% for predicting no change", "least_change_taken_as_resolved": "17%"}}, "failed": {"refractive index": "an error in a change of 76%, against a bar of 3.5% and 18% for predicting no change"}}, "atoms_in_the_cell": {"C": 59, "H": 6, "O": 10, "Si": 29}, "density_g_per_cm3": 2.458, "youngs_modulus_gpa": 183.076, "mean_coordination": 3.327, "mean_bond_length_angstrom": 1.738, "formation_energy_ev_per_atom": -0.049, "pressure_gpa": -1.638, "bulk_modulus_gpa": 115.614, "shear_modulus_gpa": 74.055, "failures": [], "structure_from_the_learned_potential": {"cubic_cell_side_angstrom": 10.45, "positions_angstrom": {"C": [[8.215, 1.783, 7.294], [3.46, 9.784, 1.541], [8.981, 9.03, 8.138], [6.554, 5.887, 6.905], [7.767, 2.079, 4.582], [8.188, 7.745, 6.073], [3.402, 5.108, 6.707], [9.074, 2.222, 3.783], [9.905, 3.334, 3.963], [9.483, 1.346, 2.692], [8.001, 8.505, 0.004], [5.05, 2.715, 0.035], [3.417, 3.678, 2.601], [5.399, 3.988, 10.094], [3.332, 6.25, 3.41], [9.205, 0.819, 7.464], [1.627, 10.376, 4.286], [8.291, 8.182, 9.069], [8.906, 9.528, 0.574], [6.076, 5.36, 5.587], [9.237, 0.187, 10.023], [4.315, 8.737, 1.769], [6.53, 6.578, 0.169], [7.424, 2.203, 8.431], [5.09, 2.353, 1.438], [4.116, 3.879, 6.077], [1.402, 4.688, 3.388], [9.229, 10.323, 8.574], [5.559, 3.919, 5.667], [3.8, 6.624, 6.445], [2.771, 4.839, 3.148], [6.549, 3.159, 6.531], [1.952, 3.298, 6.539], [0.75, 1.22, 6.145], [5.809, 4.162, 8.736], [7.031, 7.789, 0.766], [7.515, 6.87, 7.059], [6.824, 10.409, 2.577], [0.244, 1.544, 1.966], [1.924, 4.743, 6.514], [9.935, 9.521, 5.948], [5.988, 5.546, 8.254], [3.223, 1.353, 5.693], [6.457, 3.139, 7.972], [7.634, 7.127, 8.482], [10.146, 0.379, 6.429], [9.077, 8.718, 6.711], [2.624, 2.526, 2.233], [1.82, 0.861, 5.259], [9.315, 8.72, 3.218], [0.697, 3.444, 3.31], [0.845, 2.471, 6.924], [6.113, 7.925, 4.091], [6.773, 6.346, 9.248], [0.537, 5.835, 3.622], [7.629, 2.415, 6.064], [4.911, 3.588, 2.353], [3.198, 2.817, 6.108], [1.228, 2.456, 2.471]], "H": [[1.768, 4.942, 5.431], [3.564, 4.927, 7.783], [6.956, 5.351, 4.936], [10.346, 3.007, 6.976], [2.495, 10.077, 3.708], [4.867, 1.945, 9.741]], "O": [[2.216, 8.503, 9.873], [0.203, 4.94, 0.78], [2.674, 9.199, 6.865], [2.599, 1.0, 8.466], [4.801, 0.005, 7.741], [2.11, 5.9, 9.596], [9.678, 5.325, 6.14], [1.726, 3.428, 9.539], [10.34, 5.115, 8.61], [0.984, 7.182, 7.244]], "Si": [[3.105, 7.118, 9.93], [1.712, 7.219, 4.094], [0.444, 0.888, 0.19], [0.447, 5.643, 7.174], [3.93, 6.857, 1.677], [6.726, 1.451, 1.481], [10.234, 8.333, 1.54], [3.3, 0.215, 7.218], [5.571, 5.208, 1.119], [0.957, 4.826, 9.812], [1.361, 2.013, 8.802], [3.812, 1.102, 2.14], [6.769, 0.472, 4.393], [0.299, 9.122, 4.33], [7.634, 1.23, 9.928], [7.908, 5.533, 2.817], [1.778, 9.455, 0.703], [2.279, 7.692, 6.338], [6.079, 8.709, 2.322], [9.511, 5.065, 4.517], [4.676, 7.079, 8.069], [6.649, 8.992, 5.616], [5.836, 3.0, 4.005], [5.876, 9.207, 7.853], [4.828, 6.605, 4.77], [10.021, 6.009, 1.886], [8.062, 7.5, 4.096], [8.613, 10.181, 2.334], [4.544, 1.061, 4.355]]}}, "structure_relaxed_by_dft": {"cubic_cell_side_angstrom": 10.45, "positions_angstrom": {"C": [[8.215, 1.765, 7.3], [3.438, 9.781, 1.507], [9.039, 9.001, 8.141], [6.592, 5.854, 6.896], [7.821, 2.014, 4.609], [8.204, 7.736, 6.065], [3.446, 5.119, 6.706], [9.098, 2.183, 3.831], [9.915, 3.311, 4.034], [9.467, 1.355, 2.679], [8.03, 8.445, 0.014], [5.022, 2.667, 10.433], [3.387, 3.716, 2.56], [5.317, 3.974, 10.029], [3.314, 6.295, 3.412], [9.213, 0.802, 7.466], [1.603, 10.429, 4.228], [8.351, 8.129, 9.085], [8.901, 9.506, 0.572], [6.091, 5.345, 5.579], [9.156, 0.189, 10.008], [4.325, 8.754, 1.748], [6.55, 6.525, 0.176], [7.391, 2.179, 8.428], [5.026, 2.372, 1.38], [4.135, 3.88, 6.044], [1.411, 4.679, 3.463], [9.269, 10.299, 8.573], [5.579, 3.902, 5.623], [3.837, 6.643, 6.484], [2.756, 4.863, 3.171], [6.546, 3.123, 6.498], [1.954, 3.322, 6.515], [0.738, 1.237, 6.127], [5.784, 4.158, 8.718], [7.042, 7.751, 0.771], [7.551, 6.834, 7.056], [6.804, 10.416, 2.573], [0.225, 1.572, 1.945], [1.949, 4.765, 6.565], [9.979, 9.503, 5.946], [6.005, 5.537, 8.241], [3.219, 1.377, 5.641], [6.445, 3.11, 7.948], [7.672, 7.097, 8.479], [10.159, 0.375, 6.431], [9.119, 8.694, 6.695], [2.604, 2.555, 2.217], [1.809, 0.892, 5.215], [9.291, 8.72, 3.208], [0.706, 3.435, 3.359], [0.84, 2.503, 6.903], [6.115, 7.946, 4.125], [6.788, 6.327, 9.251], [0.534, 5.837, 3.704], [7.645, 2.382, 6.061], [4.86, 3.639, 2.265], [3.194, 2.83, 6.061], [1.203, 2.478, 2.466]], "H": [[1.752, 5.007, 5.497], [3.653, 4.906, 7.772], [6.97, 5.323, 4.929], [10.35, 3.055, 6.958], [2.458, 10.165, 3.61], [4.852, 1.876, 9.699]], "O": [[2.137, 8.483, 9.821], [0.276, 4.958, 0.852], [2.708, 9.211, 6.85], [2.575, 1.013, 8.418], [4.806, 0.111, 7.72], [2.148, 5.844, 9.58], [9.699, 5.312, 6.204], [1.706, 3.393, 9.564], [10.339, 5.107, 8.674], [1.012, 7.178, 7.305]], "Si": [[3.068, 7.119, 9.938], [1.696, 7.248, 4.14], [0.382, 0.855, 0.18], [0.456, 5.646, 7.243], [3.879, 6.881, 1.668], [6.759, 1.584, 1.582], [10.217, 8.316, 1.544], [3.307, 0.246, 7.174], [5.455, 5.208, 1.058], [0.97, 4.81, 9.861], [1.333, 1.998, 8.799], [3.802, 1.115, 2.113], [6.778, 0.443, 4.398], [0.283, 9.152, 4.295], [7.472, 1.122, 9.913], [7.911, 5.441, 2.866], [1.747, 9.424, 0.681], [2.289, 7.689, 6.366], [6.08, 8.723, 2.324], [9.512, 5.037, 4.579], [4.715, 7.14, 8.126], [6.683, 9.0, 5.689], [5.903, 3.028, 3.855], [5.904, 9.354, 7.962], [4.851, 6.622, 4.775], [10.036, 5.996, 1.963], [8.047, 7.465, 4.091], [8.584, 10.179, 2.315], [4.569, 1.078, 4.313]]}}, "run_times": ["melt and quenches on learned NEPs in LAMMPS, and an anneal on PET-MAD-S 1.6, 6 runs (103 to 105 atoms): 4,299 to 12,293 s each on 4 vCPUs (AMD EPYC).", "r²SCAN+rVV10 relaxation in VASP, 5 runs (103 to 104 atoms): 298 to 1,053 s each on 16 vCPUs (AMD EPYC, Intel Xeon).", "r²SCAN response to a field in VASP, with no result, 3 runs: 39 to 64 s each on 16 vCPUs (AMD EPYC, Intel Xeon).", "r²SCAN+rVV10 elastic constants in VASP, 5 runs (103 to 104 atoms): 870 to 1,652 s each on 16 vCPUs (AMD EPYC, Intel Xeon).", "HSE06 levels in VASP, 4 runs (103 to 104 atoms): 62 to 260 s each on 16 vCPUs (AMD EPYC, Intel Xeon).", "r²SCAN optical spectrum in VASP, 4 runs (103 to 104 atoms): 366 to 611 s each on 16 vCPUs (AMD EPYC).", "r²SCAN response to a field in VASP (103 atoms): 1,009 s on 16 vCPUs (Intel Xeon).", "r²SCAN+rVV10 force constants in VASP (103 atoms): 841 s on 16 vCPUs (AMD EPYC)."]}